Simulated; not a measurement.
{"formula": "MgAm2VO6", "space_group": "C2/m", "property": "magnetic ordering temperature, exchange couplings and magnons", "method": {"name": "r²SCAN+U (U = 1 eV on V) fit to collinear orders' energies, with a classical Monte Carlo", "program": "The DFT code and UppASD 6.0.2", "known_error": "On oxides and fluorides with a U it was mostly too low, and came within a quarter of the measured ordering temperature for 7 of 9 in our first test but only 1 of 11 in a second, where it gave 0.1 to 2 times the measured one, and it was far too high for a ferromagnetic iodide."}, "notes": ["These values belong to the calculated collinear order, which may well not be the real one, and another order would have others.", "The couplings are from the energies of collinear orders, with the relaxed crystal held. 26 runs were made, in cells of up to 20 atoms. The k-meshes have 90 to 210 points.", "The Curie–Weiss temperature is much rougher than an ordering temperature, and can have the wrong sign where couplings compete.", "With a U the couplings and magnons may still be too strong. Classical spins order too low, which can hide that in the temperature.", "The remaining notes are on the crystal's structure and ground state.", "Nearly all the compounds of Am from which the hull is built are copies of like elements' compounds, so a missing competing phase is likelier than usual.", "A partly filled 5f shell has several states in r²SCAN, and a calculation can end in one that is up to 0.1 eV per atom above the lowest, with another gap and another ranking of the magnetic orders. In our tests against measurement, r²SCAN bound trivalent americium too weakly, by about 0.8 eV for each Am atom, and tetravalent by 0.4. So it can make americium divalent where it really isn't.", "The ground state's moments on americium are the spins alone, without the orbital moments that spin–orbit coupling brings. In trivalent americium, the usual kind, the orbital moment cancels the spin, so americium may really have no moment.", "r²SCAN puts the filled 5f levels of americium too high and the empty ones too low, so the real gap may be much wider than r²SCAN's, as it was by 1.5 to 2 eV in our tests of three dioxides.", "With spin–orbit coupling a gap in r²SCAN+U is usually too narrow, so it needn't be nearer the real one than the gap without.", "r²SCAN+U can choose the wrong magnetic order, or give one to a crystal that really has none.", "With a U, an order of the d orbitals can distort a crystal far more than it really does."], "caution": "Some of these results are doubtful; see the notes after them.", "structure": {"cell": {"a": 9.395, "b": 5.471, "c": 5.568, "beta": 125.91}, "sites": [["Mg", "2a", 0, 0, 0], ["Am", "4i", 0.2504, 0, 0.7678], ["V", "2d", 0, 0.5, 0.5], ["O", "4i", 0.2632, 0, 0.3546], ["O", "8j", 0.0544, 0.2539, 0.7992]], "relaxed_in": "r²SCAN+U (U = 1 eV on V)", "starting_structure": "a guess, made by putting other elements into another crystal's structure, with its cell estimated from like compounds, by learned potentials and a fit to DFT's volumes"}, "values": {"curie_temperature_K": null}, "ground_state": {"method": "r²SCAN+U", "program": "dft", "energy_above_hull_meV_per_atom": 35, "magnetic_order": "ferromagnetic", "kind_of_order_is_decided_in_this_method": false}, "notes_on_the_results": {"notes": ["Because of the f moments of Am, none of the figures below is given as a value.", "They are fitted to E = −Σ J e·e over pairs of unit vectors, so a positive J favours parallel spins. There are 16 couplings, out to 6.3 Å, which take in those of longer bonds. Of the couplings, 7 are too small to tell from none, and taken as none. The fit misses the energies by 0.23 meV per spin, where those energies span 20 meV per spin. So large a misfit could hide weak couplings that matter, so the results are rough. The spins are Am 6.0 and V 1.0 μB, by the orders' net moments. Spin–orbit coupling is left out, and the functional describes the f moments of Am badly, so what follows may be far from the truth.", "The chief couplings in meV, each with the first atom's number of such neighbours: Am–V −2.94 (1 at 3.30 Å), +3.61 (2 at 3.34 Å), +3.95 (1 at 3.44 Å); Am–Am +0.44 (2 at 3.77 Å), +0.51 (1 at 3.80 Å), +1.28 (1 at 3.82 Å), −0.89 (2 at 4.04 Å), +1.65 (4 at 5.44 Å), +1.45 (4 at 5.47 Å).", "All of one atom's couplings add up to: Am +21.5, V +16.4 meV.", "Cooled in UppASD, the model ends in a spiral or canted state, 0.03 meV per spin below this order. That gain is 0.3% of the cooled state's energy. In that state the Am–V pairs at 3.30 Å that are parallel in this order have a mean cosine of +0.61, and the Am–Am pairs at 5.47 Å that are parallel in this order have a mean cosine of +0.76. The gain is under twice what the fit misses its own energies by, so it doesn't show which state is really lower.", "In a classical Monte Carlo (UppASD) the cooled state orders at 52 K, against 77 K in mean field. That state isn't the collinear order that was calculated. The Curie–Weiss temperature is +61 K for these classical spins.", "With the same couplings, quantum spins that all had one S would have mean-field and Curie–Weiss temperatures (S + 1)/S times as large as these classical ones. But the model's moments differ in size, and if the real spins do too, no such factor holds.", "The remaining notes are on the crystal's structure and ground state.", "The crystal's relaxation began in space group R-3 with 10 atoms in the primitive cell, and didn't keep that symmetry.", "The magnetic order is undecided, since the lowest states are too close to rank with confidence.", "The gap depends on the order: in r²SCAN+U and on the same k-points, another state, with opposed spins and no net moment, has a gap that is 0.30 eV wider."]}, "run_times": {"this_property": ["r²SCAN+U single point, 26 runs (spin-polarised): from 18 s to 4.2 min (both of those: 20 atoms, 96 k-points) on 16 vCPUs, summing to 29 min.", "UppASD, classical Heisenberg Monte Carlo temperature scan with the model's ground state (3 spins and 22 couplings per cell, supercells of some thousands of spins): 33 s on 16 vCPUs (AMD EPYC).", "Together these used 7.9 vCPU-hours."]}}